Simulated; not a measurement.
{"formula": "Rb3ScPa2Te6", "space_group": "C2/m", "property": "electric field gradients and quadrupole couplings", "method": {"name": "r²SCAN+rVV10", "program": "dft", "known_error": "In our tests on 74 crystals, none a known magnet or with a U, 83 quadrupole couplings lay typically 10% from the measured ones, but small ones can be far off, and in four salts with nearly degenerate d orbitals Fe's Mössbauer splittings were mostly 1.6 to 3 times too large."}, "notes": ["The gradients are for atoms at rest. Vzz is the tensor's principal value of largest size. A coupling is the size of eQVzz/h, for the isotope's tabulated quadrupole moment Q (Stone, IAEA, INDC(NDS)-0833, 2021). A site's number counts its element's sites in the structure's order.", "Spin–orbit coupling is left out, which can move the gradients at and beside Pa and Te. In our tests it moved some heavy elements' by next to nothing, and Bi's in Bi₂Se₃ by over half.", "The gradients are those of the magnetic state, whose order, uneven filling of the orbitals or slight distortion can give a site a gradient or an asymmetry that the structure's symmetry forbids. Where it makes a site's atoms differ, the largest is given. An NQR line leaves out the hyperfine field of that order, which would split it.", "The remaining notes are on the crystal's structure and ground state.", "Few compounds of Pa have been made, so a missing competing phase is likelier than usual.", "A partly filled 5f shell has several states in r²SCAN, and a calculation can end in one that is up to 0.1 eV per atom above the lowest, with another gap and another ranking of the magnetic orders. In our tests, r²SCAN's volumes for metals with moments on uranium, plutonium or americium ran from 6% too small to 15% too large.", "The ground state's moments on protactinium are the spins alone, without the orbital moments that spin–orbit coupling brings. The real moments on protactinium, and their order, may be quite different, and in many such metals they vanish.", "DFT can miss strong correlation in the 5f bands of protactinium, so the real states at the Fermi level may be quite different.", "r²SCAN+rVV10 can give a metal moments that are too large, or that the real one lacks, and can choose the wrong order."], "caution": "Some of these results are doubtful; see the notes after them.", "structure": {"cell": {"a": 7.625, "b": 13.149, "c": 8.961, "beta": 106.4}, "sites": [["Rb", "2a", 0, 0, 0], ["Rb", "4g", 0, 0.3275, 0], ["Sc", "2d", 0, 0.5, 0.5], ["Pa", "4h", 0, 0.1631, 0.5], ["Te", "4i", 0.2515, 0, 0.7083], ["Te", "8j", 0.2263, 0.339, 0.7021]], "relaxed_in": "r²SCAN+rVV10", "starting_structure": "a calculated one from the Alexandria database"}, "values": {"sites": {"Rb1": {"Vzz_1e21_V_per_m2": -4.13, "asymmetry": 0.11, "isotope": "87Rb", "quadrupole_coupling_size_MHz": 13.3, "highest_NQR_line_MHz": 6.68}, "Rb2": {"Vzz_1e21_V_per_m2": -4.12, "asymmetry": 0.04, "isotope": "87Rb", "quadrupole_coupling_size_MHz": 13.3, "highest_NQR_line_MHz": 6.66}, "Sc": {"Vzz_1e21_V_per_m2": -0.35, "asymmetry": 0.94, "Vzz_axis": "at 58° to its shortest bond (to Te)", "isotope": "45Sc", "quadrupole_coupling_size_MHz": 1.88, "highest_NQR_line_MHz": 0.365}, "Pa": {"Vzz_1e21_V_per_m2": null}, "Te1": {"Vzz_1e21_V_per_m2": 7.27, "asymmetry": 0.14}, "Te2": {"Vzz_1e21_V_per_m2": 6.23, "asymmetry": 0.29}}}, "ground_state": {"method": "r²SCAN+rVV10", "program": "dft", "energy_above_hull_meV_per_atom": 26, "magnetic_order": "antiferromagnetic", "kind_of_order_is_decided_in_this_method": false}, "notes_on_the_results": {"notes": ["In 10²¹ V/m², Vzz comes out as −2.56 (asymmetry 0.72) at Pa. That isn't given as a value, since the f shell may be partly filled, and this calculation can't be relied on for which of its orbitals are filled.", "At Sc, a coarser mesh of k-points changes the gradient by 24%.", "At Rb1, Rb2, Te1 and Te2, a coarser mesh of k-points may change the gradient by up to a quarter, or by 0.04 × 10²¹ V/m² where it is small.", "Where the asymmetry is near 1, Vzz's sign and axis say little.", "The remaining notes are on the crystal's structure and ground state.", "The magnetic order is undecided, since the lowest states are too close to rank with confidence."]}, "run_times": {"this_property": ["r²SCAN+rVV10 single point with electric field gradients, 2 runs (24 atoms, spin-polarised): 3.7 min (147 k-points) and 5.3 min (252 k-points) on 16 vCPUs (Intel Xeon)."]}}